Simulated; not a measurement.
{"formula": "CaF2", "space_group": "Fm-3m", "property": "a dopant's or impurity's charge states, levels and formation energy", "of": {"defect": "interstitial Zn"}, "series": ["Guests between the atoms in CaF2 (Fm-3m)", "Zn between the atoms in different crystals"], "results": {"r²SCAN": {"method": {"name": "r²SCAN supercell at one k-point, searched from several starting structures in PBEsol, corrected for its size, and set against HSE06's band edges, with the energies of the states that are stable or nearly so from a larger supercell of 117 atoms", "program": "VASP 6.6.1 for the supercells and the alignment of the band edges, and our DFT code for the host's permittivities, gap in HSE06 and competing phases, with our own scripts for the search, the relaxations and the size correction", "known_error": "As it's run here, against 10 measured levels of interstitials (all in Si or Ge), this method was 0.08 eV off on average, or 7% of the gap (18% at worst), where guessing mid-gap is 27% off. Any that it didn't find in the gap (2) count as at its edge. That passed our mark. The tests of the method as it's run here weren't blind: the calculation, and our rules for which values count, were refined after results on those cases had been seen, though nothing was fitted to them. Formation energies were checked only for 8 interstitial 3d metals in Si, and were 0.43 eV (16%) from measured ones on average, and mostly too low.", "formation_energies": "They are VASP's, all lowered by 0.17 eV, which is our DFT code's difference from it on single points at a charge of +2, each with its own elements. That is because VASP's PAW files here are lighter. At a charge of 0 the shifted energy still lies about 0.10 eV below our DFT code's."}, "values": {"host_band_gap_in_HSE06_eV": 9.44, "stable_charges": [2, 0, -2], "further_charges_may_be_stable": true, "transition_levels": [{"charges": "+2/0", "above_valence_band_eV": 5.96, "below_conduction_band_eV": 3.48}, {"charges": "0/-2", "above_valence_band_eV": 8.67, "below_conduction_band_eV": 0.78}], "formation_energy_with_fermi_level_at_valence_band_top_eV": {"+2": -7.25, "+1": -1.24, "0": 4.67, "-1": 13.5, "-2": 22.01}, "formation_energy_with_fermi_level_in_mid_gap_eV": 2.19, "growth_for_these_energies": {"favours_the_defect": "most", "chemical_potentials_from_elements_at_0_K_eV": {"Zn": 0.0}, "in_equilibrium_with": ["elemental Zn"]}, "capture_of_a_carrier": {"charge_before": 0, "captures": "hole", "zero_phonon_line_eV": 5.91, "relaxation_energy_eV": 1.82, "mean_phonon_energy_meV": 51, "huang_rhys_factor": 35.9, "classical_barrier_to_nonradiative_capture_eV": 2.29, "emission_peak_if_radiative_eV": 4.09, "emission_width_at_300_K_eV": 0.82}}, "bader_charges": {"method": "Bader's partition of r²SCAN's density in our DFT code, on VASP's structures and spins, in units of e. They are usually much smaller than formal charges.", "by_the_cell's_charge": {"+2": {"guest": 1.45, "nearest_neighbours": [{"element": "F", "count": 8, "mean_charge": -0.82, "in_the_perfect_crystal": -0.85}]}, "0": {"guest": 0.2, "nearest_neighbours": [{"element": "Ca", "count": 6, "mean_charge": 1.67, "in_the_perfect_crystal": 1.69}, {"element": "F", "count": 8, "mean_charge": -0.85, "in_the_perfect_crystal": -0.85}]}, "−2": {"guest": -1.0, "nearest_neighbours": [{"element": "Ca", "count": 5, "mean_charge": 1.6, "in_the_perfect_crystal": 1.69}, {"element": "F", "count": 8, "mean_charge": -0.85, "in_the_perfect_crystal": -0.85}]}}}, "second_code": {"method": "Our DFT code repeated the stable states in r²SCAN as single points on VASP's structures and spins, with its own PAW files and its own energies of the elements. It then searched each for a lower electronic state, with the spin free and the atoms held. The structures, the band edges, any change in a larger supercell and any hydrogen-like estimate are taken from the first calculation, so those aren't checked.", "levels_above_valence_band": {"(+2/0)": {"VASP_eV": 5.96, "dft_eV": 6.02, "difference_as_percent_of_the_gap": 0.5}, "(0/−2)": {"VASP_eV": 8.67, "dft_eV": 8.6, "difference_as_percent_of_the_gap": -0.7}}, "formation_energy_from_the_elements_in_mid_gap": {"VASP_eV": 2.36, "dft_eV": 2.19, "difference_as_percent": -7.2}, "search_by_charge": {"+2": "It found no state more than 0.05 eV lower.", "0": "It found no state more than 0.05 eV lower.", "−2": "It found no state more than 0.05 eV lower."}}, "g0w0": {"method": "Our DFT code ran G₀W₀ from r²SCAN, without spin–orbit coupling, on the host's own cell, with a k-mesh of 4×4×4, and on the defect's closed shells, with the supercell's 60 sites and one k-point. A closed shell's quasiparticle gives the level with the atoms held, and our own code corrects that for the cell's size, taking its charge as a point. VASP's energy of the relaxation that follows is added where an electron leaves, and subtracted where one arrives. A level that takes several electrons at once is the mean of its steps. These levels weren't converged in the cell's size or checked against measurements, and a d or f level can depend strongly on the functional from which G₀W₀ starts.", "host's_gap_eV": 11.57, "levels": {"(+2/0)": {"r²SCAN's_level_as_percent_of_HSE06's_gap": 63, "G₀W₀'s_level_above_its_valence_band_eV": 7.42, "as_percent_of_its_gap": 64, "steps": [{"from_charge": 2, "to_charge": 1, "G₀W₀'s_level_with_the_atoms_held_eV": 9.52, "r²SCAN's_relaxation_energy_eV": 2.1, "change_in_a_larger_supercell_eV": 0.13}, {"from_charge": 0, "to_charge": 1, "G₀W₀'s_level_with_the_atoms_held_eV": 5.44, "r²SCAN's_relaxation_energy_eV": 1.82, "change_in_a_larger_supercell_eV": 0.02}]}, "(0/−2)": {"r²SCAN's_level_as_percent_of_HSE06's_gap": 92, "G₀W₀'s_level_above_its_valence_band_eV": 10.39, "as_percent_of_its_gap": 90, "steps": [{"from_charge": 0, "to_charge": -1, "G₀W₀'s_level_with_the_atoms_held_eV": 12.13, "r²SCAN's_relaxation_energy_eV": 1.49, "change_in_a_larger_supercell_eV": 0.04}, {"from_charge": -2, "to_charge": -1, "G₀W₀'s_level_with_the_atoms_held_eV": 9.05, "r²SCAN's_relaxation_energy_eV": 1.0, "change_in_a_larger_supercell_eV": 0.05}]}}}}, "HSE06": {"method": {"name": "HSE06 supercell at one k-point, with the atoms relaxed from where r²SCAN left them after a search in PBEsol, and corrected for its size, with r²SCAN's changes of energy in a larger supercell of 117 atoms", "program": "Our DFT code, after the semilocal runs in VASP 6.6.1, with our own scripts for the search, the relaxations and the size correction", "known_error": "As it's run here, against 9 measured levels of interstitials (all in Si or Ge), this method was 0.13 eV off on average, or 12% of the gap (28% at worst), where guessing mid-gap is 26% off. Any that it didn't find in the gap (2) count as at its edge. That missed our pass mark, since it lacked over a fifth of the levels. It gave no value for 1 more. The tests of the method as it's run here weren't blind: the calculation, and our rules for which values count, were refined after results on those cases had been seen, though nothing was fitted to them."}, "values": {"host_band_gap_eV": 9.44, "stable_charges": [2, 0, -2], "further_charges_may_be_stable": true, "transition_levels": [{"charges": "+2/0", "above_valence_band_eV": 6.17, "below_conduction_band_eV": 3.28}, {"charges": "0/-2", "above_valence_band_eV": 8.71, "below_conduction_band_eV": 0.74}]}}, "DD-RSH-CAM": {"method": {"name": "DD-RSH-CAM supercell at one k-point, with the atoms relaxed from where r²SCAN left them after a search in PBEsol, and corrected for its size, with r²SCAN's changes of energy in a larger supercell of 117 atoms", "program": "Our DFT code, after the semilocal runs in VASP 6.6.1, with our own scripts for the search, the relaxations and the size correction", "known_error": "As it's run here, against 9 measured levels of interstitials (all in Si or Ge), this method was 0.23 eV off on average, or 20% of the gap (54% at worst), and mostly too high, where guessing mid-gap is 26% off. Any that it didn't find in the gap (2) count as at its edge. That missed our pass mark, since it lacked over a fifth of the levels. It gave no value for 1 more. The tests of the method as it's run here weren't blind: the calculation, and our rules for which values count, were refined after results on those cases had been seen, though nothing was fitted to them."}, "values": {"host_band_gap_eV": 13.34, "stable_charges": [2, 0, -2], "further_charges_may_be_stable": true, "transition_levels": [{"charges": "+2/0", "above_valence_band_eV": 9.41, "below_conduction_band_eV": 3.93}, {"charges": "0/-2", "above_valence_band_eV": 11.46, "below_conduction_band_eV": 1.88}]}}}, "agreement": "The functionals r²SCAN, HSE06 and DD-RSH-CAM agree that this defect can turn positive (a donor level) or negative (an acceptor level), and that it is stable at a charge of +2, 0 and −2. A level counts here however deep it is, and needn't dope the crystal. Further charges may be stable in each. Of the levels that can be compared, (+2/0) differs most: r²SCAN, HSE06 and DD-RSH-CAM put it 63%, 65% and 71% of the way up their gaps, and differ by 8% of the gap. These results aren't independent: the hybrids start from r²SCAN's structures and spins, or from each other's, and try no other charge, and r²SCAN takes HSE06's band edges.", "formation_energy_from_the_elements_in_mid_gap": {"about": "The guest comes from its element at 0 K, and any atom that it replaces returns to its own, so no compound limits their chemical potentials. The Fermi level is in the middle of HSE06's gap, and each method has its own lowest charge there. The elements have r²SCAN's structures and magnetic orders in each method, but for weak moments and moves worth under 0.05 eV, and any change that r²SCAN found in a larger supercell is added in each. Unless it's noted otherwise, the r²SCAN and rev-vdW-DF2 values are VASP's, shifted by our DFT code's difference from it on single points in r²SCAN. The HSE06 value comes from the same code and supercells as its levels, with no dispersion forces. The rev-vdW-DF2 value comes from single points in VASP on r²SCAN's structures and spins, at each charge within 0.5 eV of the lowest in r²SCAN. HSE06's and rev-vdW-DF2's formation energies haven't been checked against measurements.", "r²SCAN": {"program": "VASP, shifted towards our DFT code", "charge": 2, "energy_eV": 2.19}, "HSE06": {"program": "our DFT code", "charge": 2, "energy_eV": 2.15, "by_charge_with_fermi_level_at_valence_band_top_eV": {"+2": -7.29, "0": 5.04, "−2": 22.45}}, "rev-vdW-DF2": {"program": "VASP, shifted towards our DFT code", "charge": 2, "energy_eV": 2.52}, "agreement": {"on_the_sign": "they agree", "spread_eV": 0.37, "spread_as_percent_of_the_mean_size": 16}}, "explaining_quantities": {"about": "These are for the first supercell, and the charges that came out stable, except those whose energy is only an estimate. Each functional relaxes from the last one's structure, and stops once it's predicted to gain under 8 meV more (16 in r²SCAN, after its first step), so distances may be a few hundredths of an Å off its own minimum, or still the last one's. One k-point can split bonds that should be equal, by as much as 6% for a soft centre in a narrow gap, and so a splitting of that size doesn't show a real distortion. A guest's move off its site may be false too. Orbitals are Kohn–Sham ones at the supercell's one k-point, which misses the band edges, and count from that functional's own valence-band top with no correction for the cell's charge, so they aren't transition levels. The nearest atoms needn't all be bonded.", "host_band_edges_on_r²SCAN's_structure_with_the_mean_potentials_aligned": {"r²SCAN": {"valence_band_top_eV": 0.0, "conduction_band_bottom_eV": 8.04}, "HSE06": {"valence_band_top_eV": -1.04, "conduction_band_bottom_eV": 8.41}}, "host_static_permittivity_in_r²SCAN_principal_values": [7.2, 7.2, 7.2], "r²SCAN": {"moments_and_shares": "within VASP's atomic spheres", "by_charge": {"+2": {"nearest_atoms_Å": {"F": [2.16, 2.16, 2.17, 2.17, 2.19, 2.19, 2.2, 2.21]}, "largest_move_of_a_host_atom_Å": 0.2, "the_cell's_moment_μB": 0, "highest_filled_orbital": {"eV": -0.29, "percent_on_the_guest": 0}, "lowest_empty_orbital": {"eV": 6.53, "percent_on_the_guest": 54}}, "0": {"nearest_atoms_Å": {"F": [2.48, 2.48, 2.49, 2.49, 2.5, 2.5, 2.5, 2.5], "Ca": [2.8, 2.8, 2.8, 2.8]}, "largest_move_of_a_host_atom_Å": 0.14, "the_cell's_moment_μB": 0, "highest_filled_orbital": {"eV": 4.5, "percent_on_the_guest": 56}, "lowest_empty_orbital": {"eV": 8.51, "percent_on_the_guest": 18}}, "-2": {"nearest_atoms_Å": {"F": [2.56, 2.62, 2.65, 2.89, 2.96, 3.03, 3.07], "Ca": [2.62, 2.73, 2.73, 2.99, 3.03]}, "largest_move_of_a_host_atom_Å": 3.18, "the_cell's_moment_μB": 0, "highest_filled_orbital": {"eV": 6.52, "percent_on_the_guest": 38}, "lowest_empty_orbital": {"eV": 7.98, "percent_on_the_guest": 30}}}}, "HSE06": {"moments_and_shares": "Hirshfeld's and Voronoi's, in our DFT code", "by_charge": {"+2": {"nearest_atoms_Å": {"F": [2.15, 2.16, 2.16, 2.17, 2.18, 2.19, 2.19, 2.2]}, "largest_move_of_a_host_atom_Å": 0.22, "the_cell's_moment_μB": 0, "highest_filled_orbital": {"eV": -0.25, "percent_on_the_guest": 0}, "lowest_empty_orbital": {"eV": 8.43, "percent_on_the_guest": 38}}, "0": {"nearest_atoms_Å": {"F": [2.5, 2.5, 2.5, 2.5, 2.51, 2.51, 2.51, 2.51], "Ca": [2.82, 2.82, 2.82, 2.82]}, "largest_move_of_a_host_atom_Å": 0.15, "the_cell's_moment_μB": 0, "highest_filled_orbital": {"eV": 5.21, "percent_on_the_guest": 50}, "lowest_empty_orbital": {"eV": 9.95, "percent_on_the_guest": 12}}, "-2": {"nearest_atoms_Å": {"F": [2.56, 2.63, 2.65, 2.91, 2.97, 3.02, 3.06], "Ca": [2.63, 2.75, 2.75, 3.0, 3.02]}, "largest_move_of_a_host_atom_Å": 3.18, "the_cell's_moment_μB": 0, "highest_filled_orbital": {"eV": 7.4, "percent_on_the_guest": 34}, "lowest_empty_orbital": {"eV": 9.41, "percent_on_the_guest": 26}}}}, "DD-RSH-CAM": {"moments_and_shares": "Hirshfeld's and Voronoi's, in our DFT code", "by_charge": {"+2": {"nearest_atoms_Å": {"F": [2.12, 2.13, 2.13, 2.14, 2.16, 2.17, 2.17, 2.18]}, "largest_move_of_a_host_atom_Å": 0.23, "the_cell's_moment_μB": 0, "highest_filled_orbital": {"eV": -0.24, "percent_on_the_guest": 0}, "lowest_empty_orbital": {"eV": 13.09, "percent_on_the_guest": 27}}, "0": {"nearest_atoms_Å": {"F": [2.5, 2.5, 2.5, 2.5, 2.51, 2.51, 2.52, 2.52], "Ca": [2.83, 2.83, 2.83, 2.83]}, "largest_move_of_a_host_atom_Å": 0.16, "the_cell's_moment_μB": 0, "highest_filled_orbital": {"eV": 7.09, "percent_on_the_guest": 53}, "lowest_empty_orbital": {"eV": 13.96, "percent_on_the_guest": 6}}, "-2": {"nearest_atoms_Å": {"F": [2.56, 2.64, 2.68, 2.93, 2.99, 3.03, 3.08], "Ca": [2.65, 2.76, 2.76, 3.01, 3.04]}, "largest_move_of_a_host_atom_Å": 3.2, "the_cell's_moment_μB": 0, "highest_filled_orbital": {"eV": 9.29, "percent_on_the_guest": 36}, "lowest_empty_orbital": {"eV": 13.32, "percent_on_the_guest": 22}}}}}, "structure": {"host": {"relaxed_in": "r²SCAN", "relaxed_by": "our DFT code", "cell": {"a": 5.438}, "sites": [["Ca", "4a", 0, 0, 0], ["F", "8c", 0.25, 0.25, 0.25]], "starting_structure": "a measured one from the Crystallography Open Database"}, "defect_in_r²SCAN": {"supercell_vectors_Å": [[-2.719, 5.438, 8.157], [8.157, 5.438, 2.719], [-8.157, 5.438, -2.719]], "the_16_nearest_atoms_from_the_guest_by_charge_Å": {"+2": [["F", 1.24, 1.25, 1.25], ["F", -1.25, 1.25, -1.25], ["F", -1.26, -1.25, 1.25], ["F", 1.26, -1.26, -1.25], ["F", -1.26, -1.27, -1.26], ["F", 1.27, 1.27, -1.26], ["F", 1.26, -1.27, 1.27], ["F", -1.28, 1.27, 1.27], ["Ca", 0.01, 0.0, -2.9], ["Ca", 2.9, 0.0, 0.01], ["Ca", -2.91, 0.0, -0.01], ["Ca", -0.01, 0.0, 2.91], ["Ca", 0.0, 2.92, 0.01], ["Ca", 0.0, -2.92, 0.0], ["F", -1.36, 1.37, -4.07], ["F", 4.07, -1.37, -1.36]], "0": [["F", -1.43, 1.42, 1.44], ["F", -1.43, 1.43, -1.44], ["F", 1.44, 1.43, -1.44], ["F", 1.44, 1.43, 1.44], ["F", -1.44, -1.45, -1.44], ["F", -1.43, -1.45, 1.44], ["F", 1.44, -1.45, -1.44], ["F", 1.45, -1.45, 1.44], ["Ca", -2.8, -0.01, 0.0], ["Ca", 0.01, -0.01, -2.8], ["Ca", 2.8, -0.01, 0.0], ["Ca", 0.0, -0.01, 2.8], ["Ca", 0.01, 2.8, 0.0], ["Ca", 0.0, -2.81, 0.0], ["F", -4.09, 1.34, 1.37], ["F", -1.36, 4.09, 1.36]], "-2": [["F", 1.21, -1.94, -1.15], ["Ca", -0.33, 2.56, 0.41], ["F", -2.02, 0.29, -1.64], ["F", 1.68, 0.35, 2.02], ["Ca", 2.64, -0.65, 0.29], ["Ca", -0.27, -0.66, -2.64], ["F", -1.55, -2.13, -1.18], ["F", 1.21, -2.13, 1.67], ["Ca", -2.93, -0.54, 0.23], ["Ca", -0.16, -0.54, 2.97], ["F", -2.44, 1.71, 0.57], ["F", -0.52, 1.72, 2.49], ["F", -1.79, -1.78, 1.84], ["Ca", -0.21, -3.22, 0.28], ["F", 1.13, 3.64, -1.04], ["Ca", 2.41, 2.13, -2.36]]}}}, "notes": {"on all the methods": ["Charges from +2 to −2 were calculated, in a supercell of 60 atoms whose images lie 10.2 Å apart. There, at one mean-value k-point, away from Γ, VASP relaxed 78 defect structures with PBEsol, and then, with r²SCAN, the best at each charge that the defect held. A relaxation stops, often at its first step in the second functional, once it is predicted to gain under 4 meV more in the first or 8 meV in the second (16 after its first step), and that gain is counted. One that runs out of steps may have up to 50 meV left. The size correction (after Kumagai and Oba) uses a static permittivity of 7.2. Of the structures in PBEsol, 60 began from random places, at charges of +2, +1, 0, −1 and −2. Where PBEsol left other forms near the best there, the lowest few were relaxed in r²SCAN too. Last, five in PBEsol began from the best structure of a nearby charge. That stage, with its finds carried to nearby charges, lowered the first supercell's own state by 0.59 eV at −1 and 1.85 eV at −2. Since the first supercell's size can decide between close structures, three more of them, at a charge of +2, were relaxed in r²SCAN in a larger one too. No clearly lower state came of that.", "Only its likeliest places and some random ones were calculated, so a lower one may have been missed.", "A guest that takes a host atom's site, and leaves that atom between the others, can count as this defect too, but the search often misses such forms. The values aren't compared with those of the two as separate defects, which may cost less.", "Only the nearest neighbours are listed, so longer bonds may be left out.", "Every value leaves out spin–orbit coupling, which in r²SCAN hardly changes the host's gap.", "The host was relaxed with its symmetry kept. On a coarser k-mesh that both codes took, VASP's gap with the supercell's PAW files differs from our DFT code's in HSE06 by −0.006 eV (−0.1%), and in DD-RSH-CAM by −0.030 eV (−0.2%).", "DD-RSH-CAM's share of exact exchange comes from the electronic permittivity in r²SCAN, and wasn't made self-consistent. Fitted to the screening in the random-phase approximation on r²SCAN's bands, its inverse range is 1.51 Å⁻¹.", "The search can still miss a lower structure. In 91 settled defects of a random sample, twelve further random starting structures at each charge that they held lowered the least energy at some Fermi level by over 0.1 eV in 11, in r²SCAN's first supercell. The median of those falls was 0.4 eV (17% of the gap), and the largest 1.9 eV. Counting unstable charges too, 27 of 424 states fell by over 0.1 eV. This record's values include no such further random structures.", "To scale any error here, 0.1 eV is 1.1% of this crystal's gap in HSE06. The tests and other runs of ours that the methods' notes cite mostly used earlier builds of the programs."], "on r²SCAN": ["Aligned by the mean electrostatic potential, HSE06's valence-band top lies 1.04 eV below r²SCAN's, and its conduction-band bottom 0.37 eV above r²SCAN's, whose gap is 8.04 eV with the supercell's settings. Unless it is said below, a deep level stays put while those edges move, so its depth changes by that edge's shift.", "With r²SCAN, VASP also relaxed the states that are stable or nearly so in a larger supercell, of 117 atoms whose images lie 12.8 Å apart, and corrected them likewise. That changed their energies by −0.18 eV at +2, −0.05 eV at +1, −0.04 eV at 0, 0.00 eV at −1 and +0.05 eV at −2. The results include those changes, while the structures and the relaxation that follows a capture are the first cell's. Any other charge takes the change of the nearest one that was repeated. Counting from the valence-band top, the first cell alone gave (+2/+1) at 5.89 eV; (+1/0) at 5.90 eV; (0/−2) at 8.62 eV. A still larger cell might move the formation energy by up to as much again, either way.", "The level (+2/0) takes more than one electron at once, but there the charge +1 lies 0.05 eV higher, so near that a negative U isn't shown. The level (0/−2) takes more than one electron at once (negative U), and there the charge −1 lies 0.16 eV higher.", "At a charge of +2, it has 8 F at 2.16 to 2.21 Å. At a charge of 0, it has 8 F at 2.49 Å and 6 Ca at 2.80 Å. At a charge of −2, it has 8 F at 2.56 to 3.12 Å and 5 Ca at 2.62 to 3.03 Å, and one F atom has moved 3.2 Å off its site.", "At a charge of 0 the defect can capture a hole from the valence-band top, which frees 5.91 eV. The atoms then move, by 2.3 amu^½ Å in mass-weighted distance, and give 1.82 eV to phonons, so the emission peaks at 4.09 eV. Of that relaxation, 0.66 eV is the correction for the cell's size, mostly for the ions' polarisation beyond it. The motion and its forces are only those within the cell. By the forces that set off that motion, the phonons' mean energy is 51 meV, and so the Huang–Rhys factor is 36. That makes the band 0.72 eV wide at half its height in the cold, and 0.82 eV at 300 K. The two states' parabolas cross 2.3 eV up, which is the classical barrier to capture without light. Any error in HSE06's gap passes into these energies. This capture is at the level (+1/0), 5.91 eV above the valence-band top and 3.53 eV below the conduction-band bottom. That isn't among the levels above, since the state at a charge of +1 misses being stable by 0.05 eV where it comes nearest. In that state, with one unpaired electron and 57% of the atoms' spin on one Zn, it has 8 F at 2.36 Å. Stiff modes rule the phonons' mean energy, so the Huang–Rhys factor is a lower bound. The hole is taken from its band's edge, though by this method it first traps itself in this crystal, by 1.76 eV, which would lower the zero-phonon line by as much. In our tests of an earlier version of this method in GaN, emission peaks were 0.15 to 0.9 eV too low, or 4 to 26% of its gap.", "The search stops at a charge of −2, though the defect may have room for more electrons. So a level may be missing, and the formation energy too high where the Fermi level is high.", "With the Fermi level less than 3.63 eV above the valence-band top its energy is below zero, so it would form until it had pushed the Fermi level back.", "HSE06 often makes so wide a gap too narrow, by a few tenths of an eV or, in the widest, by over 2 eV, so levels may lie further from one edge or both than is given, and one just inside the true gap may be missed. The edges' error also passes into the formation energies of charged states, and of those with a shallow or localised carrier.", "The chemical potentials rest on energies at 0 K in r²SCAN, by our DFT code, of the elements, the host and any competing phases, each relaxed within its symmetry and searched for lower magnetic states in small cells. Those phases were picked from lists of known and predicted crystals by earlier calculations and learned potentials' estimates, so one may have been missed. Unmeasured cells that seem to be only the host with a little of the guest weren't counted."], "on HSE06": ["Our DFT code then relaxed the perfect cell and five of the defect's structures in HSE06, on the same lattice. The perfect cell's atoms hardly moved. The valence-band top is the perfect cell's highest level, moved by HSE06's step from its k-point to the true top, and the gap of 9.4 eV is HSE06's by our DFT code.", "At each structure's end our DFT code searched for a lower electronic state, with the net spin free. The atoms were held in that search, so it can miss a state that is lower only once they have moved. For the states that count it found none more than 0.03 eV lower.", "With r²SCAN, VASP also relaxed the states that are stable or nearly so in a larger supercell, of 117 atoms whose images lie 12.8 Å apart, and corrected them likewise. That changed their energies by −0.18 eV at +2, −0.05 eV at +1, −0.04 eV at 0, 0.00 eV at −1 and +0.05 eV at −2. HSE06 wasn't run in that cell, and its energies at those charges are given the same changes. Any other charge takes the change of the nearest one that was repeated.", "As the Fermi level rises through the gap, the defect's charge goes from +2 to 0, then −2. (+2/0) lies 6.17 eV above the valence-band top and 3.28 eV below the conduction-band bottom. It takes more than one electron at once (negative U), and there the charge +1 lies 0.18 eV higher. (0/−2) lies 8.71 eV above the valence-band top and 0.74 eV below the conduction-band bottom. It takes more than one electron at once (negative U), and there the charge −1 lies 0.23 eV higher.", "Counting from the valence-band top, the study from r²SCAN's energies, in the same gap, has (+2/0) at 5.97 eV; (0/−2) at 8.67 eV.", "At a charge of +2, it has 8 F at 2.15 to 2.20 Å. At a charge of 0, it has 8 F at 2.50 Å and 6 Ca at 2.82 Å. At a charge of −2, it has 8 F at 2.56 to 3.13 Å and 5 Ca at 2.63 to 3.02 Å, and one F atom has moved 3.2 Å off its site.", "The defect's own relaxation in HSE06 gained 0.03 eV at +2, 0.00 eV at +1, 0.02 eV at 0, 0.03 eV at −1 and 0.03 eV at −2.", "The following capture's numbers are only for information, and aren't settled, since one of its two states isn't counted as stable. At a charge of 0 the defect can capture a hole from the valence-band top, which frees 5.98 eV. The atoms then move, by 2.2 amu^½ Å in mass-weighted distance, and give 1.88 eV to phonons, so the emission peaks at 4.10 eV. Of that relaxation, 0.68 eV is the correction for the cell's size, mostly for the ions' polarisation beyond it. The motion and its forces are only those within the cell. By the forces that set off that motion, the phonons' mean energy is 51 meV, and so the Huang–Rhys factor is 37. That makes the band 0.73 eV wide at half its height in the cold, and 0.84 eV at 300 K. The two states' parabolas cross 2.2 eV up, which is the classical barrier to capture without light. Any error in HSE06's gap passes into these energies. This capture is at the level (+1/0), 5.98 eV above the valence-band top and 3.46 eV below the conduction-band bottom. That isn't among the levels above, since the state at a charge of +1 misses being stable by 0.18 eV where it comes nearest. In that state, with one unpaired electron and 48% of the atoms' spin on one Zn, it has 8 F at 2.36 Å.", "The search stops at a charge of −2, though the defect may have room for more electrons. So a level may be missing where the Fermi level is high.", "HSE06 often makes so wide a gap too narrow, by a few tenths of an eV or, in the widest, by over 2 eV, so levels may lie further from one edge or both than is given, and one just inside the true gap may be missed."], "on DD-RSH-CAM": ["Our DFT code then relaxed the perfect cell and five of the defect's structures in DD-RSH-CAM, on the same lattice. The perfect cell's atoms hardly moved. The valence-band top is the perfect cell's highest level, moved by DD-RSH-CAM's step from its k-point to the true top, and the gap of 13.3 eV is DD-RSH-CAM's by our DFT code. DD-RSH-CAM's share of exact exchange falls from 100% at short range to 46% at long range, which is the inverse of the crystal's electronic permittivity, and is half way between at 0.3 Å.", "At each structure's end our DFT code searched for a lower electronic state, with the net spin free. The atoms were held in that search, so it can miss a state that is lower only once they have moved. For the states that count it found none more than 0.03 eV lower.", "With r²SCAN, VASP also relaxed the states that are stable or nearly so in a larger supercell, of 117 atoms whose images lie 12.8 Å apart, and corrected them likewise. That changed their energies by −0.18 eV at +2, −0.05 eV at +1, −0.04 eV at 0, 0.00 eV at −1 and +0.05 eV at −2. DD-RSH-CAM wasn't run in that cell, and its energies at those charges are given the same changes. Any other charge takes the change of the nearest one that was repeated.", "As the Fermi level rises through the gap, the defect's charge goes from +2 to 0, then −2. (+2/0) lies 9.41 eV above the valence-band top and 3.93 eV below the conduction-band bottom. It takes more than one electron at once (negative U), and there the charge +1 lies 0.31 eV higher. (0/−2) lies 11.46 eV above the valence-band top and 1.88 eV below the conduction-band bottom. It takes more than one electron at once (negative U), and there the charge −1 lies 0.19 eV higher.", "Counting from the valence-band top, the study from r²SCAN's energies, in HSE06's gap of 9.4 eV, has (+2/0) at 5.97 eV; (0/−2) at 8.67 eV. That puts (+2/0) 3.48 eV and (0/−2) 0.78 eV below HSE06's conduction-band bottom.", "At a charge of +2, it has 8 F at 2.12 to 2.18 Å. At a charge of 0, it has 8 F at 2.51 Å and 6 Ca at 2.83 Å. At a charge of −2, it has 7 F at 2.56 to 3.08 Å and 5 Ca at 2.65 to 3.04 Å, and one F atom has moved 3.2 Å off its site.", "The defect's own relaxation in DD-RSH-CAM gained 0.09 eV at +2, 0.01 eV at +1, 0.04 eV at 0, 0.08 eV at −1 and 0.07 eV at −2.", "The following capture's numbers are only for information, and aren't settled, since one of its two states isn't counted as stable. At a charge of 0 the defect can capture a hole from the valence-band top, which frees 9.10 eV. The atoms then move, by 2.3 amu^½ Å in mass-weighted distance, and give 2.03 eV to phonons, so the emission peaks at 7.07 eV. Of that relaxation, 0.70 eV is the correction for the cell's size, mostly for the ions' polarisation beyond it. The motion and its forces are only those within the cell. By the forces that set off that motion, the phonons' mean energy is 51 meV, and so the Huang–Rhys factor is 40. That makes the band 0.76 eV wide at half its height in the cold, and 0.87 eV at 300 K. The two states' parabolas cross 6.2 eV up, which is the classical barrier to capture without light. Any error in DD-RSH-CAM's gap passes into these energies. This capture is at the level (+1/0), 9.10 eV above the valence-band top and 4.25 eV below the conduction-band bottom. That isn't among the levels above, since the state at a charge of +1 misses being stable by 0.31 eV where it comes nearest. In that state, with one unpaired electron and 51% of the atoms' spin on one Zn, it has 8 F at 2.34 to 2.37 Å.", "The search stops at a charge of −2, though the defect may have room for more electrons. So a level may be missing where the Fermi level is high.", "In our tests on seven alkali halides, DD-RSH-CAM's gap was within 0.45 eV of the measured one in five, and 0.8 and 1.3 eV too wide in the two fluorides. So this gap may be too wide, and levels may lie nearer one edge or both than is given."]}, "run_times": ["HSE06 single point, with a search for lower states, in our DFT code, 2 runs (60 to 61 atoms): 194 to 411 s each on 8 vCPUs (AMD EPYC, Intel Xeon).", "HSE06 relaxation, with a search for lower states, in our DFT code, 6 runs (60 to 61 atoms): 82 to 530 s each on 8 vCPUs (AMD EPYC, Intel Xeon).", "HSE06 band edges of the host in our DFT code (3 atoms): 7 s on 16 vCPUs (AMD EPYC).", "DD-RSH-CAM single point, with a search for lower states, in our DFT code, 2 runs (60 to 61 atoms): 270 to 722 s each on 8 vCPUs (AMD EPYC, Intel Xeon).", "DD-RSH-CAM relaxation, with a search for lower states, in our DFT code, 6 runs (60 to 61 atoms): 139 to 1,688 s each on 8 vCPUs (AMD EPYC, Intel Xeon).", "DD-RSH-CAM band edges of the host in our DFT code (3 atoms): 8 s on 16 vCPUs (AMD EPYC).", "HSE06 single point of a reference in our DFT code (2 atoms): 28 s on 8 vCPUs (AMD EPYC).", "r²SCAN single point, with a search for lower states, in our DFT code, 4 runs (60 to 61 atoms): 30 to 118 s each on 8 vCPUs (AMD EPYC, Intel Xeon).", "r²SCAN single point of a reference in our DFT code (2 atoms): 10 s on 8 vCPUs (AMD EPYC).", "G₀W₀ of the host in our DFT code (3 atoms): 6 s on 16 vCPUs (AMD EPYC).", "G₀W₀ of a doped supercell in our DFT code, 3 runs (61 atoms): 120 to 481 s each on 16 vCPUs (Intel Xeon)."]}